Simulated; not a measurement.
{"formula": "Rb2W2O3(O2)4·3H2O", "space_group": "P-1", "property": "orbital make-up of the electronic states", "method": {"name": "r²SCAN, with Löwdin's projections of the states", "program": "our DFT code", "known_error": "In our tests on 61 crystals, our DFT code and VASP agreed within 0.05 eV on a centre and 1 point on a share nine times in ten, but another choice of orbitals often changes a share by 10 to 60% of itself, and typically moves a centre by 0.1 eV, or by 0.3 for an early metal's d and 0.7 for a metal's p."}, "notes": ["Our DFT code projects the states on free atoms' orbitals, made orthogonal by Löwdin's method, and our own script averages over energy, so counts and shares are approximate.", "A shell's centre is the mean energy of the middle 80% of its filled states, over all its element's atoms, and its marks are the means around their 10% and 90% points. Its count includes its share of the bonds, so a formally empty shell has one too.", "What a shell has below the lowest energy that is counted, as in the 2s bands of N, O and F, is left out, so its count can be short.", "Energies are from the valence-band top, and states are counted down to −12 eV, or −17 for Rb 4p. A shell may have gaps between its marks, so its centre is a mean and needn't be a level. Weight in a distant band can pull a mark far out, and the centre too.", "The shares of the highest filled and the lowest empty state are means over any states that are degenerate with them. Those within 0.3 eV can differ, since a flatter band nearby can outweigh that state.", "The rest of the states lies in shells that aren't named, such as most elements' outer s, or in no orbital, as between the atoms. Most metals' empty p shells aren't projected on, so their neighbours' counts and shares take in part of that weight.", "These states are calculated without spin–orbit coupling, which would split Rb 4p and W 5d.", "The remaining notes are on the crystal's structure and ground state.", "In a wide-gap oxide of Ti, V, Nb, Ta, Mo or W, the gap in r²SCAN is typically 0 to 15% below the measured edge of absorption, by our tests."], "values": {"filled_shells": {"Rb 4p": {"electrons_per_atom": 6.0, "centre_eV": -9.14, "lower_mark_eV": -9.3, "upper_mark_eV": -8.7}, "W 5d": {"electrons_per_atom": 3.0, "centre_eV": -4.67, "lower_mark_eV": -6.4, "upper_mark_eV": -2.5}, "O 2p": {"electrons_per_atom": 4.6, "centre_eV": -3.83, "lower_mark_eV": -6.9, "upper_mark_eV": -0.8}, "H 1s": {"electrons_per_atom": 0.3, "centre_eV": -7.63, "lower_mark_eV": -8.6, "upper_mark_eV": -4.8}}, "shares_within_0.3_eV_of_the_valence_band_top_percent": {"O 2p": 98, "W 5d": 1, "the rest": 1}, "shares_within_0.3_eV_of_the_conduction_band_bottom_percent": {"W 5d": 59, "O 2p": 34, "H 1s": 1, "the rest": 5}, "shares_of_the_highest_filled_state_percent": {"O 2p": 99, "the rest": 1}, "shares_of_the_lowest_empty_state_percent": {"W 5d": 59, "O 2p": 34, "H 1s": 1, "the rest": 6}}, "structure": {"cell": {"a": 6.384, "b": 8.019, "c": 12.364, "alpha": 104.76, "beta": 92.66, "gamma": 104.47}, "sites": [["Rb", "2i", 0.0967, 0.2635, 0.0397], ["Rb", "2i", 0.2141, 0.2316, 0.3607], ["W", "2i", 0.1852, 0.7014, 0.3739], ["W", "2i", 0.4477, 0.8806, 0.1556], ["O", "2i", 0.0273, 0.163, 0.6533], ["O", "2i", 0.1071, 0.5112, 0.2634], ["O", "2i", 0.1063, 0.2893, 0.5863], ["O", "2i", 0.2157, 0.5952, 0.4965], ["O", "2i", 0.2529, 0.6413, 0.0897], ["O", "2i", 0.2742, 0.012, 0.1462], ["O", "2i", 0.2745, 0.962, 0.5255], ["O", "2i", 0.2783, 0.9396, 0.7701], ["O", "2i", 0.2913, 0.9908, 0.8942], ["O", "2i", 0.3208, 0.3027, 0.8355], ["O", "2i", 0.3749, 0.7152, 0.0063], ["O", "2i", 0.3933, 0.8538, 0.3065], ["O", "2i", 0.4263, 0.6625, 0.4564], ["O", "2i", 0.4217, 0.5937, 0.7456], ["H", "2i", 0.1676, 0.0161, 0.5631], ["H", "2i", 0.2058, 0.2442, 0.7716], ["H", "2i", 0.3313, 0.5118, 0.6782], ["H", "2i", 0.3491, 0.6875, 0.7687], ["H", "2i", 0.3831, 0.4217, 0.8253], ["H", "2i", 0.4034, 0.0049, 0.5818]], "relaxed_in": "r²SCAN", "starting_structure": "a calculated one from the Materials Project"}, "ground_state": {"method": "r²SCAN", "program": "our DFT code", "energy_above_hull_meV_per_atom": 133, "magnetic_order": "none"}, "notes_on_the_results": {"notes": ["The highest energy at which Rb 4p holds most of the states is −8.95 eV, and the next band begins 0.20 eV above that."]}, "run_times": {"this_property": ["Our DFT code, r²SCAN single point with density of states (48 atoms, 48 k-points, 360-point k-mesh for the density of states): 3.2 min on 16 vCPUs (AMD EPYC)."]}}